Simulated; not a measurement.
{"formula": "CaMn2O4", "space_group": "Pbcm", "property": "relaxed structure and ground state", "method": {"name": "r²SCAN+D3", "program": "dft", "in_general": "The crystal is relaxed with density functional theory in a plane-wave PAW code, using r²SCAN+D3, with spin. That is r²SCAN, a meta-GGA functional, with the D3(BJ) correction for dispersion forces. DFT starts from a learned potential's guess (PET-MAD or PET-OMat) where that lies near the starting structure, and from the starting structure too where the guess goes far. A few collinear magnetic orders are tried wherever a moment survives, and the relaxation keeps the starting symmetry unless such an order lowers it. All this is at 0 K, for perfectly ordered crystals, without zero-point energy, spin–orbit coupling or a Hubbard U. D3 adds an attraction between pairs of atoms, whose strength goes by their elements and their numbers of neighbours. It is used with Becke–Johnson damping and without its three-body term. D4 has one, but its pair terms differ too, since they depend on charges and have other fitted numbers. In the binding between layers, chains or molecules, that difference outweighed the triples in about half of 38 crystals that we compared. For some elements the pairs' strength can change abruptly with the number of neighbours, which put steps of up to 75 meV per atom in the energies of their measured crystals as we scaled the cells. Such steps turned up with Cr, Mn, Fe, Co, Ni, Ge, Mo, Tc, Ru, Pd, In, Sn, W, Re, Tl and Pb, though seldom with some of them."}, "notes": ["The dispersion term of r²SCAN+D3 can change abruptly with an atom's number of neighbours. As we scaled measured crystals' cells, this put steps of up to 75 meV per atom in the energies of some with Mn. We didn't check this crystal or its elements' references for such a step. One could make its cell and energy wrong."], "values": {"volume_Å3_per_atom": 10.73, "density_g_per_cm3": 4.73, "formation_energy_eV_per_atom": -2.541, "band_gap_eV": 1.91, "least_direct_gap_eV": 1.91, "magnetic_order": "antiferromagnetic", "net_spin_moment_μB_per_formula_unit": 0.0, "largest_atomic_spin_moment_μB": 3.18}, "structure": {"cell": {"a": 3.146, "b": 9.897, "c": 9.649}, "sites": [["Ca", "4d", 0.1834, 0.147, 0.25], ["Mn", "8e", 0.2989, 0.6132, 0.5681], ["O", "4c", 0.0954, 0.25, 0], ["O", "4d", 0.3071, 0.8165, 0.25], ["O", "8e", 0.3014, 0.5271, 0.1078]], "relaxed_in": "r²SCAN+D3", "starting_structure": "a measured one from the Crystallography Open Database", "before_relaxation": {"space_group": "Pbcm", "cell": {"a": 3.149, "b": 9.98, "c": 9.66}, "sites": [["Ca", "4d", 0.185, 0.15, 0.25], ["Mn", "8e", 0.292, 0.613, 0.567], ["O", "4c", 0.099, 0.25, 0], ["O", "4d", 0.31, 0.814, 0.25], ["O", "8e", 0.295, 0.5263, 0.1085]]}}, "measured": ["Measured at 280 K: a = 3.149 Å, b = 9.980 Å and c = 9.660 Å (Zouari et al., Journal of Alloys and Compounds, 2003; COD 9012372). The relaxed volume is 1.0% smaller. In the measured cell, the relaxed fractional coordinates put every atom within 0.03 Å of its measured place."], "notes_on_the_results": {"notes": ["Relaxed CaMn₂O₄: space group Pbcm, 28 atoms in the primitive cell, 10.73 Å³ per atom, 4.73 g/cm³", "Neighbours: Ca has 8 O at 2.28 to 2.63 Å [1 more O at 3.29 Å]. Mn has 6 O (4 at 1.89 to 1.95 and 2 at 2.38 to 2.43 Å) [MnO₆ octahedron, uneven bonds, angles 81 to 94°]. O1 has 4 Mn (2 at 1.95 and 2 at 2.43 Å, the nearest two 101° apart) and 2 Ca at 2.63 Å. O2 has 2 Mn at 1.89 Å (137° apart) and 2 Ca at 2.28 and 2.32 Å. O3 has 3 Mn (1 at 1.90, 1 at 1.91 and 1 at 2.38 Å, the nearest two 99° apart) and 2 Ca at 2.37 and 2.43 Å. The shortest Mn–Mn distance is 2.89 Å, Ca–Mn 3.14 Å and Ca–Ca 3.15 Å.", "Formation energy: −2.541 eV per atom, from fcc Ca (space group Fm-3m), antiferromagnetic δ-Mn (space group Im-3m, not its usual form) and O₂ molecules.", "Magnetism: antiferromagnetic, with no net moment. Spins are opposed in all of the Mn–Mn pairs at 2.89 Å and in all at 3.01 Å. The pairs that O bridges at over 140° are Mn–O–Mn at 4.35 Å (168°), all parallel. The moments within atomic spheres, whose radii are about 0.4 of each atom's shortest bond and so grow with it, are Mn ±3.18, O3 ±0.04 μB.", "This is the lowest state found from 38 collinear starts. On the structure relaxed from parallel spins, rougher runs with fewer k-points give the states these energies in meV per Mn, by the share of Mn–Mn pairs that are opposed: this order (all at 2.90 Å, all at 3.07 Å, all at 3.50 Å and none at 4.39 Å), −58; all at 2.90 Å, none at 3.07 Å, all at 3.50 Å and none at 4.39 Å, −46; all at 2.90 Å, all at 3.07 Å, none at 3.50 Å and none at 4.39 Å, −44; none at 2.90 Å, all at 3.07 Å, all at 3.50 Å and none at 4.39 Å, −40; all at 2.90 Å, none at 3.07 Å, all at 3.50 Å and all at 4.39 Å, −29; parallel, 0. With each relaxed and with the full k-points, this state lies 63 meV per Mn below parallel spins. The list leaves out further states, from −31 up.", "Band gap (r²SCAN+D3): 1.91 eV, direct. That is in the zone of the magnetic cell, which is twice as large as the crystal's primitive cell and folds its bands."]}, "run_times": {"this_calculation": ["The learned potential PET-OMat, first guess at the structure, which DFT may not use (28 atoms): 10 s on 4 vCPUs (AMD EPYC).", "r²SCAN+D3 single point, 15 runs (28 atoms, spin-polarised): from 19 s to 32 s (both of those: 24 k-points, light settings) on 4 vCPUs (AMD EPYC), summing to 6.2 min.", "r²SCAN+D3 single point, 27 runs (spin-polarised): from 8 s (28 atoms, 24 k-points, light settings) to 88 s (56 atoms, 72 k-points) on 16 vCPUs, summing to 8.1 min.", "r²SCAN+D3 relaxation, 4 runs (spin-polarised): from 22 s (28 atoms, 32 k-points, 6 steps) to 87 s (56 atoms, 16 k-points, 6 steps) on 16 vCPUs, summing to 2.6 min.", "r²SCAN+D3 single point with band energies, 2 runs (56 atoms, 72 k-points, spin-polarised): 54 s (bands at 4 k-points) and 3.4 min (bands at 54 k-points) on 16 vCPUs.", "s-dftd3, D3 dispersion energies at several volumes (28 atoms): 2 s on 4 vCPUs (AMD EPYC).", "Together these used 4.4 vCPU-hours."]}}